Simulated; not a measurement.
{"material": "amorphous SiO₂/largely crystalline HfO₂ with an oxide layer of 75% Zr and 25% Ga", "family": "dipole layers between amorphous silica and largely crystalline hafnia", "design": {"dopant": "Ga", "codopant": "Zr", "share": 75}, "added_cations_1e14_per_cm2": {"Ga": 1.81, "Zr": 5.44}, "method": "Learned potentials made this structure. NEP89 quenched the two films, and PET-MAD relaxed them, and then, with every mass set to 25 u, melted the middle of the stack at 5000 K, held it at 3200 K for 4.5 ps, cooled it to 1400 K in 9 ps and then to 100 K, and relaxed it. r²SCAN at 500 eV (PAW, Γ point, dipole correction) then relaxed it for up to 12 steps, towards 0.12 eV/Å. Atoms tagged 0 stayed where the potentials put them, and those tagged 2 moved as one body. The undoped stacks' and crystalline oxides' values were calculated beforehand in the DFT code, with the same PAW files. A threshold shift is the vacuum step of a blank, which is the same stack with a layer of HfO₂, less this stack's.", "check_against_measurements": "This method missed its check: for six elements, differences between mean shifts were 0.32 V off, where 0.25 was allowed and predicting no change gives 0.44. That supports a large change's direction, and not its size. The other quantities are unchecked. No measured shift was compared for Ga. No measured shift was compared for Zr.", "limits": "There is no silicon channel, gate metal or fixed charge, and the layer was put at the interface by hand. The potentials have no explicit long-range electrostatics. PET-MAD's energies favour large dipoles more than r²SCAN's do, so it probably exaggerates differences between layers. The slab's free faces can set its gap. The melt's height is fixed by an assumed volume for each oxide, which the added thickness mostly repeats.", "note": "This is one small glass. Its step scatters from glass to glass by 0.6 to 1.2 V, depending on the layer, so only the mean of many is a prediction. A state's shares are as the DFT code divides it among the atoms, and another division would give other shares.", "zero_of_the_shifts": "The blank only adds HfO₂ to HfO₂, which should shift nothing, yet its vacuum step lies 0.26 ± 0.05 V from that of the stack with no layer, for an unknown cause. So the zero of these shifts is unsure by about that much, and those from the blank were mostly more negative than the measured ones. This layer's mean shift is negative from the blank and positive from the stack with no layer, so the calculation doesn't show which way it moves a threshold.", "threshold_shift_of_all_cells_V": {"mean": -0.152, "standard_error": 0.068, "cells": 128, "mean_from_the_stack_with_no_layer": 0.113}, "r2SCAN": {"vacuum_step_hafnia_less_silica_eV": -1.993, "slab_gap_eV": 4.201, "highest_filled_state_shares": {"O": 0.95, "Si": 0.02, "Hf": 0.0, "Ga": 0.0, "Zr": 0.02}, "lowest_empty_state_shares": {"O": 0.39, "Si": 0.0, "Hf": 0.58, "Ga": 0.01, "Zr": 0.03}, "threshold_shift_V": 0.375, "largest_force_left_eV_per_angstrom": 0.087, "dopants": {"Ga": {"effective_coordination_number": 3.93, "oxygen_bond_angstrom": 1.869, "share_of_its_oxygens_on_Si": 0.5, "share_of_its_oxygens_on_Hf": 0.38}, "Zr": {"effective_coordination_number": 5.16, "oxygen_bond_angstrom": 2.078, "share_of_its_oxygens_on_Si": 0.54, "share_of_its_oxygens_on_Hf": 0.33}}, "Si_O_Si_bridges": 39, "oxygens_on_one_Si": 18, "O_O_bonds": 0}, "structure_from_the_learned_potentials": {"cell_angstrom": [10.5, 10.5, 29.0], "elements": "O O O O O O Si Si O Si Si O Si Si O O O Si O O O O O Si O Si O O O O O O Si O O Si Si Si O Si O O O O Si O O O Si O O Si Si Si O Si O O O Si O Si O O O Si O O O Si O O O Hf O Hf O O Hf O O O O O Hf Hf O O O O O O Hf O Hf O O O O Hf O O O O O O Hf Hf Hf Hf O O Hf O O O Hf Hf O O O Hf O O O Hf Hf Hf O Hf O O O Hf Hf O O Hf O O O O O Hf Ga O O O Zr O O O O Zr Ga O Zr Zr O O O O O Zr O Zr O", "tags": "01001011010111000000111110000110010111011001010100001110001000111111111121122112221212221211211211112221111212112222212221212222212112111211211111111111111111111111111", "positions_angstrom": [[6.141, 8.973, 7.358], [10.217, 4.243, 14.001], [9.391, 1.949, 9.117], [10.166, 5.298, 6.312], [0.753, 7.631, 9.906], [6.963, 2.756, 8.47], [8.339, 3.205, 9.219], [2.46, 8.335, 12.869], [1.742, 6.793, 5.54], [4.551, 8.799, 10.526], [8.683, 5.002, 6.918], [8.884, 0.482, 11.207], [0.52, 4.221, 12.595], [10.08, 8.033, 15.452], [5.403, 3.307, 6.512], [3.148, 7.397, 7.716], [1.824, 9.548, 8.041], [3.17, 6.574, 6.312], [3.683, 3.306, 8.49], [4.172, 9.455, 9.107], [4.569, 3.406, 13.163], [8.545, 1.367, 15.258], [9.152, 7.453, 11.598], [3.97, 3.437, 10.107], [5.57, 9.728, 11.38], [0.199, 6.823, 6.062], [8.494, 9.266, 6.634], [4.538, 7.1, 5.583], [6.724, 8.22, 5.062], [5.422, 2.96, 10.651], [10.38, 6.413, 15.721], [7.877, 6.436, 6.696], [0.592, 8.653, 8.628], [2.926, 2.692, 11.084], [10.077, 9.801, 9.111], [9.031, 0.407, 9.605], [0.194, 7.019, 11.301], [6.131, 9.462, 12.88], [7.638, 0.006, 8.872], [8.43, 7.403, 13.046], [5.744, 5.498, 13.773], [3.407, 5.007, 6.563], [8.854, 4.558, 8.491], [0.186, 2.774, 11.976], [5.357, 8.448, 6.001], [4.006, 3.034, 16.604], [4.016, 9.436, 6.343], [7.016, 0.196, 13.39], [8.147, 7.855, 5.852], [7.968, 3.675, 6.232], [6.979, 1.038, 6.524], [7.304, 10.127, 7.345], [2.272, 0.485, 14.463], [5.282, 5.881, 9.924], [5.908, 2.338, 18.37], [4.506, 4.257, 7.479], [0.11, 7.644, 7.464], [5.345, 5.358, 8.392], [6.514, 10.275, 16.568], [3.329, 9.028, 7.791], [9.567, 7.525, 5.084], [6.842, 2.643, 6.86], [8.096, 3.399, 10.812], [2.656, 1.791, 13.61], [5.236, 7.45, 10.023], [7.314, 1.502, 14.275], [3.98, 5.056, 10.508], [1.058, 7.641, 12.505], [6.57, 5.52, 10.818], [3.047, 3.007, 12.686], [0.24, 5.402, 11.497], [2.203, 9.83, 13.355], [10.42, 3.499, 23.936], [3.372, 8.914, 18.383], [2.102, 4.286, 12.996], [10.418, 10.189, 22.41], [5.168, 9.071, 22.123], [5.012, 4.952, 18.351], [7.082, 8.627, 17.387], [5.168, 6.349, 21.924], [5.169, 3.819, 22.114], [6.916, 3.5, 23.933], [3.341, 2.419, 19.477], [8.668, 9.074, 22.118], [5.047, 1.155, 19.796], [6.918, 4.938, 22.404], [10.42, 6.305, 23.876], [10.416, 1.056, 23.887], [3.047, 7.347, 14.035], [1.667, 9.069, 22.119], [0.028, 2.386, 20.15], [3.392, 5.161, 20.327], [1.667, 7.597, 23.508], [3.38, 10.436, 20.337], [5.02, 6.383, 19.804], [8.669, 3.824, 22.122], [6.968, 4.335, 16.169], [1.655, 10.072, 18.372], [8.419, 2.922, 18.933], [10.125, 1.467, 16.45], [5.176, 1.098, 21.926], [8.668, 6.352, 21.921], [3.415, 8.745, 23.938], [6.929, 0.32, 20.209], [3.321, 7.615, 19.9], [6.642, 7.329, 16.017], [6.932, 4.12, 18.184], [1.668, 2.35, 23.512], [8.808, 6.486, 19.815], [5.167, 7.598, 23.51], [3.756, 8.088, 16.583], [1.02, 2.136, 17.916], [10.42, 4.936, 22.404], [3.419, 6.303, 23.88], [1.672, 6.346, 21.922], [10.416, 8.746, 23.935], [3.418, 10.183, 22.41], [10.392, 9.01, 18.544], [6.917, 6.306, 23.879], [6.918, 8.747, 23.936], [8.669, 1.104, 21.927], [1.66, 1.182, 19.698], [1.67, 3.817, 22.118], [5.968, 2.066, 15.0], [3.419, 3.497, 23.935], [3.419, 4.935, 22.405], [8.667, 7.602, 23.506], [5.17, 2.352, 23.509], [3.421, 1.055, 23.879], [8.785, 1.158, 19.817], [1.664, 1.097, 21.929], [10.439, 5.115, 20.223], [3.9, 5.638, 15.699], [6.918, 10.19, 22.411], [10.397, 3.752, 18.595], [10.372, 10.309, 20.261], [4.986, 9.094, 13.936], [8.668, 2.351, 23.513], [9.344, 0.343, 18.009], [1.794, 4.798, 18.246], [6.922, 1.057, 23.887], [0.847, 0.777, 15.152], [9.815, 3.47, 16.593], [1.716, 6.313, 19.737], [9.029, 2.151, 11.869], [3.332, 8.382, 11.5], [8.77, 5.362, 18.135], [0.066, 7.588, 19.975], [9.009, 4.951, 15.338], [6.946, 8.038, 12.899], [7.685, 2.681, 13.166], [8.329, 8.251, 19.044], [3.406, 0.302, 15.605], [5.079, 4.101, 15.139], [3.45, 3.821, 18.235], [9.239, 8.332, 14.123], [6.348, 4.026, 12.032], [2.241, 6.951, 15.991], [5.566, 7.968, 18.674], [1.574, 7.528, 17.97], [9.273, 8.574, 16.758], [6.933, 5.421, 20.113], [8.302, 5.943, 13.704], [5.138, 7.22, 14.709], [4.541, 0.045, 18.211], [4.953, 1.075, 16.512], [1.091, 8.557, 15.49]]}, "structure_after_r2SCAN": {"cell_angstrom": [10.5, 10.5, 29.0], "elements": "O O O O O O Si Si O Si Si O Si Si O O O Si O O O O O Si O Si O O O O O O Si O O Si Si Si O Si O O O O Si O O O Si O O Si Si Si O Si O O O Si O Si O O O Si O O O Si O O O Hf O Hf O O Hf O O O O O Hf Hf O O O O O O Hf O Hf O O O O Hf O O O O O O Hf Hf Hf Hf O O Hf O O O Hf Hf O O O Hf O O O Hf Hf Hf O Hf O O O Hf Hf O O Hf O O O O O Hf Ga O O O Zr O O O O Zr Ga O Zr Zr O O O O O Zr O Zr O", "tags": "01001011010111000000111110000110010111011001010100001110001000111111111121122112221212221211211211112221111212112222212221212222212112111211211111111111111111111111111", "positions_angstrom": [[6.141, 8.973, 7.358], [10.264, 4.176, 13.957], [9.391, 1.949, 9.117], [10.166, 5.298, 6.312], [0.784, 7.634, 9.899], [6.963, 2.756, 8.47], [8.343, 3.202, 9.209], [2.504, 8.308, 12.865], [1.742, 6.793, 5.54], [4.565, 8.788, 10.514], [8.683, 5.002, 6.918], [8.895, 0.483, 11.201], [0.585, 4.196, 12.556], [10.124, 7.964, 15.418], [5.403, 3.307, 6.512], [3.148, 7.397, 7.716], [1.824, 9.548, 8.041], [3.17, 6.574, 6.312], [3.683, 3.306, 8.49], [4.172, 9.455, 9.107], [4.625, 3.353, 13.147], [8.633, 1.301, 15.195], [9.187, 7.418, 11.579], [3.994, 3.422, 10.103], [5.588, 9.712, 11.37], [0.199, 6.823, 6.062], [8.494, 9.266, 6.634], [4.538, 7.1, 5.583], [6.724, 8.22, 5.062], [5.456, 2.954, 10.63], [10.399, 6.344, 15.687], [7.877, 6.436, 6.696], [0.592, 8.653, 8.628], [2.974, 2.65, 11.088], [10.077, 9.801, 9.111], [9.032, 0.404, 9.601], [0.24, 7.021, 11.296], [6.162, 9.421, 12.858], [7.638, 0.006, 8.872], [8.457, 7.359, 13.02], [5.788, 5.447, 13.77], [3.407, 5.007, 6.563], [8.854, 4.558, 8.491], [0.246, 2.771, 11.893], [5.357, 8.448, 6.001], [4.063, 2.979, 16.571], [4.016, 9.436, 6.343], [7.054, 0.146, 13.374], [8.147, 7.855, 5.852], [7.968, 3.675, 6.232], [6.979, 1.038, 6.524], [7.304, 10.127, 7.345], [2.37, 0.449, 14.492], [5.293, 5.872, 9.925], [5.967, 2.276, 18.342], [4.506, 4.257, 7.479], [0.11, 7.644, 7.464], [5.345, 5.358, 8.392], [6.613, 10.218, 16.544], [3.329, 9.028, 7.791], [9.567, 7.525, 5.084], [6.842, 2.643, 6.86], [8.129, 3.408, 10.805], [2.705, 1.772, 13.642], [5.258, 7.442, 10.015], [7.379, 1.455, 14.239], [4.0, 5.039, 10.518], [1.071, 7.679, 12.502], [6.584, 5.506, 10.816], [3.1, 2.963, 12.685], [0.331, 5.408, 11.494], [2.311, 9.805, 13.378], [10.475, 3.46, 23.902], [3.442, 8.846, 18.309], [2.158, 4.246, 12.988], [10.473, 10.15, 22.376], [5.224, 9.032, 22.089], [5.072, 4.888, 18.322], [7.161, 8.562, 17.351], [5.223, 6.31, 21.89], [5.224, 3.78, 22.08], [6.972, 3.461, 23.899], [3.401, 2.363, 19.436], [8.723, 9.035, 22.084], [5.101, 1.096, 19.768], [6.973, 4.899, 22.37], [10.476, 6.266, 23.842], [10.471, 1.017, 23.853], [3.086, 7.272, 13.993], [1.722, 9.03, 22.085], [0.078, 2.334, 20.119], [3.448, 5.115, 20.294], [1.723, 7.558, 23.473], [3.434, 10.396, 20.31], [5.079, 6.326, 19.767], [8.724, 3.785, 22.088], [7.025, 4.273, 16.151], [1.726, 10.011, 18.342], [8.469, 2.856, 18.9], [10.179, 1.418, 16.422], [5.231, 1.059, 21.892], [8.723, 6.312, 21.887], [3.47, 8.706, 23.904], [6.985, 0.264, 20.185], [3.382, 7.557, 19.83], [6.692, 7.278, 15.983], [6.997, 4.072, 18.158], [1.723, 2.311, 23.478], [8.863, 6.436, 19.785], [5.223, 7.559, 23.476], [3.8, 8.006, 16.529], [1.076, 2.091, 17.892], [10.476, 4.897, 22.37], [3.474, 6.263, 23.846], [1.728, 6.307, 21.888], [10.472, 8.707, 23.9], [3.473, 10.144, 22.375], [10.466, 8.945, 18.511], [6.973, 6.267, 23.844], [6.974, 8.708, 23.902], [8.724, 1.065, 21.892], [1.715, 1.124, 19.658], [1.725, 3.778, 22.084], [6.051, 2.017, 14.99], [3.475, 3.458, 23.901], [3.474, 4.896, 22.371], [8.723, 7.562, 23.472], [5.225, 2.313, 23.474], [3.476, 1.016, 23.845], [8.839, 1.097, 19.78], [1.72, 1.058, 21.895], [10.494, 5.066, 20.183], [3.941, 5.576, 15.67], [6.974, 10.15, 22.377], [10.447, 3.694, 18.568], [10.438, 10.258, 20.227], [5.022, 9.045, 13.919], [8.724, 2.312, 23.479], [9.416, 0.293, 17.978], [1.857, 4.744, 18.208], [6.978, 1.018, 23.853], [0.947, 0.705, 15.196], [9.859, 3.421, 16.567], [1.775, 6.262, 19.692], [9.084, 2.153, 11.839], [3.356, 8.352, 11.488], [8.802, 5.312, 18.11], [0.129, 7.531, 19.942], [9.042, 4.878, 15.281], [6.976, 7.998, 12.865], [7.745, 2.651, 13.151], [8.397, 8.2, 19.022], [3.509, 0.262, 15.624], [5.129, 4.045, 15.116], [3.504, 3.761, 18.191], [9.258, 8.277, 14.109], [6.391, 4.003, 12.014], [2.275, 6.864, 15.952], [5.634, 7.898, 18.625], [1.622, 7.468, 17.926], [9.338, 8.519, 16.731], [6.986, 5.365, 20.087], [8.331, 5.892, 13.67], [5.171, 7.174, 14.686], [4.631, -0.031, 18.194], [5.067, 1.033, 16.521], [1.14, 8.472, 15.443]]}, "run_times": ["melt and quench of 2 cells with the learned potential PET-MAD, 64 runs (167 atoms): 3,161 to 8,061 s each on 4 vCPUs (AMD EPYC).", "r²SCAN relaxation, 128 runs (167 atoms): 102 to 1,540 s each on 16 vCPUs (AMD EPYC, Intel Xeon).", "HSE06 single point, 4 runs (167 atoms): 429 to 644 s each on 16 vCPUs (AMD EPYC)."]}